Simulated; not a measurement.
{"formula": "In2VO5", "space_group": "Pna2_1", "property": "vacancy", "of": {"defect": "V vacancy", "charge": 0}, "method": {"name": "r²SCAN+U (U = 1 eV on V) supercell, relaxed in a fixed cell", "program": "dft", "known_error": ""}, "notes": ["Only the neutral defect was calculated, though in a crystal with a gap a charged one may cost less.", "The remaining notes are on the crystal's structure and ground state.", "r²SCAN+U can choose the wrong magnetic order, or give one to a crystal that really has none.", "A U can give moments to a compound with one d electron that really has none, as it does the metal SrVO₃, and VO₂, whose ions really pair.", "With a U, an order of the d orbitals can distort a crystal far more than it really does."], "caution": "The crystal's structure or ground state is in some doubt; see the notes after the results.", "values": {"formation_energy_with_its_atom_put_in_its_element_eV": null, "element_as": null, "change_of_net_moment_muB": null}, "structure": {"cell": {"a": 7.264, "b": 14.917, "c": 3.458}, "sites": [["In", "4a", 0.1, 0.0836, 0], ["In", "4a", 0.1711, 0.7398, 0.0025], ["V", "4a", 0.1078, 0.423, 0.9766], ["O", "4a", 0.0621, 0.1758, 0.5017], ["O", "4a", 0.0686, 0.4531, 0.4974], ["O", "4a", 0.1269, 0.6499, 0.4986], ["O", "4a", 0.1554, 0.9944, 0.4991], ["O", "4a", 0.2395, 0.3224, 0.0089]], "relaxed_in": "r²SCAN+U (U = 1 eV on V)", "starting_structure": "a measured one from the Crystallography Open Database"}, "ground_state": {"method": "r²SCAN+U", "program": "dft", "energy_above_hull_meV_per_atom": 0, "magnetic_order": "ferromagnetic", "kind_of_order_is_decided_in_this_method": false}, "notes_on_the_results": {"notes": ["Its energy isn't settled. It changes how the orbitals are filled over 5.0 Å away, so the supercell has left the crystal's state. In a supercell of 128 atoms that repeats every 10.0 Å, the calculation gave 6.96 eV for the vacancy, against V's fitted energy. The cell's net moment changed by −5.00 μB. A lone vacancy's energy in this crystal may be very different, so nothing here counts as a value. A learned potential (PET-OMat) gave DFT its first guess. Five further starting structures for DFT had a new bond or two between the vacancy's anions, or one anion moved into the empty site. One of the first kind gave the lowest form, though those anions moved apart again.", "The remaining notes are on the crystal's structure and ground state.", "The crystal's relaxation began in space group Pnma with 32 atoms in the primitive cell, and didn't keep that symmetry.", "The magnetic order is undecided, since the lowest states are too close to rank with confidence.", "The gap depends on the order: in r²SCAN+U and on the same k-points, another state, with opposed spins and no net moment, has a gap that is 0.10 eV wider."]}, "run_times": {"this_property": ["The learned potential PET-OMat, relaxations of a supercell with a vacancy (127 atoms, 1 defect position): 3.9 min on 16 vCPUs (AMD EPYC).", "r²SCAN+U relaxation in a fixed cell, 2 runs (127 atoms, 8 k-points, spin-polarised): 15 min (19 steps) and 17 min (21 steps) on 16 vCPUs (AMD EPYC).", "r²SCAN+U relaxation in a fixed cell, 20 runs (8 k-points, spin-polarised): from 13 min (127 atoms, 14 steps) to 37 min (127 atoms, 54 steps) on 16 vCPUs (AMD EPYC), summing to 7.8 h.", "r²SCAN+U single point (32 atoms, 32 k-points, spin-polarised): 87 s on 4 vCPUs (AMD EPYC).", "r²SCAN+U single point (32 atoms, 128 k-points, spin-polarised): 49 s on 16 vCPUs (AMD EPYC).", "r²SCAN+U relaxation in a fixed cell, unfinished (127 atoms, 8 k-points, spin-polarised): 5.0 h on 16 vCPUs (AMD EPYC).", "r²SCAN+U single point, 4 runs (127 atoms, 32 k-points, spin-polarised): 6.3 to 7.5 min each on 16 vCPUs (AMD EPYC), summing to 28 min.", "Together these used 223 vCPU-hours.", "Its runs, timed or not, include those on the perfect crystal, but not any shared ones behind its element's energy."]}}